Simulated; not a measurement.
{"formula": "Ho6FeBi2", "space_group": "P-62m", "property": "plasma frequency and Fermi velocity", "method": {"name": "r²SCAN+rVV10", "program": "Our DFT code and BoltzTraP2 26.3.1", "known_error": "In our tests on 28 metals, its plasma frequencies missed the measured ones by 13% in the median and were mostly too high, most of all in the magnets Fe and FeSn, at 1.7 and 2.6 times the measured."}, "notes": ["BoltzTraP2 interpolated the bands from 90 irreducible k-points. The sums over the Fermi surface are at 300 K, without spin–orbit coupling. The plasma frequency is Drude's, unscreened. All electrons are taken to have one mean free path λ, which isn't calculated. Correlations that make electrons heavier are left out.", "These are the figures of the magnetic order that is given, and can change much with that order.", "The remaining notes are on the crystal's structure and ground state.", "Ho is calculated as trivalent, with its 4f electrons held in the core, so their moment and levels are left out. Its PAW file is pslibrary's, regenerated with an added f projector that was set by agreement with VASP.", "The ground state's values with spin–orbit coupling are our DFT code's without it, plus the changes that VASP finds in r²SCAN, since our DFT code can't add it with our PAW files that hold 4f electrons in the core.", "r²SCAN+rVV10 can give a metal moments that are too large, or that the real one lacks, and can choose the wrong order."], "values": {"plasma_frequency_eV": 1.88, "rms_fermi_velocity_1e5_m_per_s": 2.27, "resistivity_times_mean_free_path_1e-16_ohm_m2": 34.9, "lowest_plasma_frequency_eV": 1.74, "highest_plasma_frequency_eV": 2.14, "resistivity_times_mean_free_path_along_best_axis_1e-16_ohm_m2": 28.2, "resistivity_times_mean_free_path_along_worst_axis_1e-16_ohm_m2": 39.6, "spin_polarisation_of_current_percent": 27}, "structure": {"cell": {"a": 8.233, "c": 4.144}, "sites": [["Ho", "3f", 0.3959, 0, 0], ["Ho", "3g", 0.7665, 0, 0.5], ["Fe", "1a", 0, 0, 0], ["Bi", "2d", "1/3", "2/3", 0.5]], "relaxed_in": "r²SCAN+rVV10", "starting_structure": "a measured one from the Crystallography Open Database"}, "ground_state": {"method": "r²SCAN+rVV10", "program": "our DFT code", "energy_above_hull_meV_per_atom": 0, "magnetic_order_without_4f_moments": "ferrimagnetic"}, "notes_on_the_results": {"notes": ["The plasma frequency is 1.74 eV in the ab plane and 2.14 along c, with a root mean square of 1.88.", "The resistivity times λ is 39.6 × 10⁻¹⁶ Ω m² in the ab plane and 28.2 along c, with a harmonic mean of 34.9.", "The mean plasma frequency is 1.50 eV for the majority spin and 1.14 eV for the minority spin, which add in squares. In these sums the two spins have 0.52 and 0.19 states per eV and atom, with root-mean-square velocities of 2.11 and 2.67 × 10⁵ m/s. With one relaxation time, the current's spin polarisation is 27%, in favour of the majority spin."]}, "run_times": {"this_property": ["Our DFT code, r²SCAN+rVV10 single point with band energies, 3 runs (9 atoms, 576 k-points, spin-polarised): from 67 s (bands at 90 k-points) to 94 s (bands at 320 k-points) on 16 vCPUs (AMD EPYC), summing to 4.0 min.", "BoltzTraP2, band interpolation and Boltzmann transport, 2 runs (9 atoms, 15 bands): 4 s (42 irreducible k-points) and 5 s (90 irreducible k-points) on 4 vCPUs (AMD EPYC).", "Together these used 65 vCPU-minutes."]}}